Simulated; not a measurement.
{"film": "amorphous InGaZnO₄ of low density (4.75 g/cm³)", "defect": "one added H", "series": "Added H atoms in amorphous InGaZnO₄ of low density (4.75 g/cm³), from site to site", "method": "Plane-wave PAW DFT in our DFT code, at the one k-point (¼, ¼, ¼) and at the film's own fixed lattice. r²SCAN found the structures, with the middle of a smooth cutoff at 330 eV in the searches and then at 540 eV. HSE06, DD-PBE0 and HISS are single points at those structures, at 510 eV. DD-PBE0 has 1/ε∞ = 0.337 of exact exchange, by the film's calculated ε∞, and HISS is a double range-separated hybrid. An even number of electrons was relaxed without spin, and then tested for a lower magnetic state in r²SCAN, but in the hybrids only at saddles with a narrow gap. \"HSE06, relaxed\" is no single point, but has each structure converged again in HSE06. At each charge DFT relaxed starting structures about the site, and for a full shell that stayed there a learned potential proposed more. The lowest form at the site was taken, which needn't be the lowest in the cell. Where hops were searched, it then settled, step by step, into any lower minimum that it reaches with its electrons kept, either over less than 0.2 eV or, if that minimum is no hop away, by a way no higher than its lowest hop. Values are for the settled form unless they say otherwise. H was searched throughout one sphere, of radius 3.5 Å about an O, so its forms lie at different places. At +1 it's a hydroxyl. At −1 it was searched as H⁻ on metal, and separately as a hydroxyl beside two electrons that metals trap within 4.2 Å of the H, and a level takes the lower of those in each method unless it says otherwise. That second search mostly began by drawing two metals together as the O between them made way. It had no learned potential, hops or settling, so how fast its form arises is unknown, and charge 0 wasn't started from it. A formation energy has the Fermi level at the conduction edge, counts O from ½O₂ and H from ½H₂ at rest, and has Kumagai and Oba's correction for a charge's images. A level (q/q′) is the Fermi level at which those charges tie. Levels are counted from the same method's conduction edge in the perfect cell, with its atoms at rest, so a negative one is in the gap and a positive one in the band. That edge is at Γ, from a 2×2×2 mesh. Electrons that spread over more than a quarter of the atoms are the band's, and give no value. Atoms' shares and charges, lengths and harmonic wavenumbers are r²SCAN's. A free energy adds the ideal gas and three modes for each atom that comes or goes, and no other change in the film's vibrations or edges. To see whether the glass itself had relaxed, each full shell's form was undone, with any missing O put back in the best of up to 25 holes. A form one hop away wasn't, and may include such a gain. It's the end of one of the lowest few hops, and others may end lower. In, Ga and Zn count as bonded to O within 2.65, 2.35 and 2.5 Å, and to H within 2.45, 2.2 and 2.25. A bond to O is broken or made if it passes that by 0.15 Å on both sides. Coordinates are in Å from the O, the vacant site, the H or the middle of two H.", "film's_making": "The film is modelled by 8 cubic, periodic and stoichiometric cells of 168 atoms, with no surface and no hydrogen of their own. A learned potential cooled each from a melt, at 10 K/ps from 1,900 to 700 K, in a swollen box that it then released, which left it less dense, with wider voids. r²SCAN relaxed the cells to zero pressure, though a cube keeps a shear stress of about 1 GPa, and aged them: it put a vacancy (neutral, and +2) or a proton at each O, or a hydride beside each metal atom, relaxed, undid that and relaxed again, and kept any form that was over 0.04 eV lower with no O–O or metal–metal bond. A wider search can still find lower ones. A sputtered or ALD film isn't made so, and its structure may differ.", "known_errors": "At 34 sites r²SCAN's search was repeated with twice the effort and another seed. Of their 60 forms, 49 kept their energy within 0.05 eV. Seven came out lower, by up to 0.4 eV (about 30% of r²SCAN's gap), and four higher, by up to 0.75. Forms in five compositions were relaxed again in cells eight times as large, in r²SCAN at the lower cutoff and with no new search. Some bare vacancies then gave their electrons to the band, and fell by 0.4 to 1.5 eV (30% of r²SCAN's gap or more), so the small cell can hold forms that a film wouldn't. They were all three neutral ones whose filled level lay within 0.3 eV of the conduction edge, three of 13 from there to 0.7, and seven of nine at +1 within 0.6, but none of 13 deeper forms. With electrons kept at the defect, 39 levels moved by 0.05 eV (root mean square; 4% of that gap), and 81 formation energies by 0.06, but 20 others, in which more than five atoms move over 0.5 Å, by 0.18 (15%). At the same structures, 16 r²SCAN levels differed in VASP by 0.04 eV, and 40 formation energies by 0.07 (root mean squares; 3 and 5% of the gap). From each method's conduction edge, 29 levels lay on average 0.57 eV higher in r²SCAN than in the RPA with G₀W₀'s edge, and 0.40 higher in HSE06 (19 and 14% of G₀W₀'s gap). DD-PBE0's and HISS's differed from the RPA's by 2 and 5% of it (root mean squares), though their gaps are 17% wider. Those tests were made before the hydroxyl was searched at −1. With about twice the starts its energy stayed within 0.05 eV at 17 of 24 sites, fell at six, by up to 0.3 eV (about 25% of r²SCAN's gap), and rose at one, by 0.4. A site then also starts from the whole cell's other minima, which lowered about one in eight, by a median of 0.3 eV and up to 1.2. Others may be missed by as much. In cells eight times as large, 20 forms with two electrons trapped beside one H were relaxed again too. Five of the nine whose filled level lay over r²SCAN's conduction edge or within 0.3 eV of it gave them to the band, but none of 11 deeper ones. With their electrons kept, their levels moved by 0.05 eV (root mean square; 3% of r²SCAN's gap). With the hydroxyl, 13 r²SCAN levels differed in VASP by 0.02 eV (2% of the gap), and 11 lay on average 0.57 eV over the RPA's, HSE06's 0.36 over, DD-PBE0's 0.04 under and HISS's 0.06 over (19, 12, 1 and 2% of G₀W₀'s gap). The correction for images puts its whole charge at the H, which by a model of two point charges lowers its level by about 0.02 eV.", "lab_check": "We found no measured thermodynamic level or formation energy of this defect in an amorphous film, so those and their trends with composition are unchecked. r²SCAN and HSE06 make H a shallow donor in crystalline ZnO, In₂O₃ and β-Ga₂O₃, as H or muonium is observed to be, while DD-PBE0 and HISS put its (+1/−1) level 0.3 eV under β-Ga₂O₃'s conduction edge. In dense amorphous InGaZnO₄ each method makes the lowest H⁺ stabler than the lowest H⁻ up to the conduction edge, in all eight cells, and in HSE06 no neutral atom was stable at any of 58 sites, as measured carriers and muons imply. A hydroxyl beside two trapped electrons, which was searched after that check, is stabler than the cell's lowest H⁺ at the edge in one of them in DD-PBE0 and HISS, and in none in r²SCAN or HSE06. With no bar set, H⁻'s filled level there (at the 50 or so sites where it stood out from the valence band) was on average 27% shallower in HSE06 than a measured state that grows with H but may be OH's, and 3 to 6% deeper in HISS and DD-PBE0. Five of hydrogen's harmonic wavenumbers in crystalline ZnO and In₂O₃ were 5.3% from measured ones in r²SCAN (root mean square, with the stretches' anharmonicity taken out), which just misses our bar of 5%. HSE06's gap of amorphous InGaZnO₄ is 21% under measured ones, and DD-PBE0's and HISS's are 8 to 9% over.", "cell": {"atoms": "In24 Ga24 Zn24 O96", "side_Å": 13.77, "film's_density_g/cm³": 4.75}, "site": "cell 5, site 116, an O that was chosen at random, apart from its cell's others", "cell's_gap_eV": {"r²SCAN": 1.6, "HSE06": 2.72, "DD-PBE0": 4.27, "HISS": 3.61, "HSE06, relaxed": 2.77}, "calculated_static_permittivity_in_the_correction": 8.0, "charges": [{"charge": "+1", "starting_structures": "56, of which 13 went to another place or bonding", "hydrogen_is": "a hydroxyl", "hydrogen": [{"nearest_O_Å": 0.976, "next_O_Å": 2.03, "between_those_O_Å": 2.86, "nearest_O's_metals": "Ga at 2.04 Å (5 O), In at 2.26 Å (5 O), In at 2.42 Å (6 O)", "Bader_charge_e": 0.61}], "from_the_chosen_site_Å": 2.37, "film's_change": {"furthest_move": "O by 1.17 Å", "move_over_0.5_Å": "1 O", "bonds_broken": "1 In–O and 1 Ga–O", "bonds_made": "1 In–O"}, "atoms_within_3.5_Å_xyz": "H 0.00 0.00 0.00; O 0.73 0.46 -0.45; O -1.88 -0.70 -0.32; O 1.40 -1.61 1.10; Ga 2.44 -0.58 -0.11; In 0.11 1.88 -2.11; In -2.54 1.26 -0.79; In -1.37 -1.42 -2.22; In 1.88 2.29 0.63; O -1.49 0.65 -2.61; O 2.13 0.86 2.22; O -2.35 1.80 1.25; O -1.29 2.97 -0.93; In -2.75 -1.53 1.32; O -0.25 -3.20 -1.32; Zn 1.15 -3.29 0.15; O 2.66 -1.49 -1.71", "H's_wavenumbers_cm⁻¹": [3552, 954, 775], "formation_energy_eV": {"r²SCAN": -0.68, "HSE06": -0.54, "DD-PBE0": 0.05, "HISS": -0.32, "HSE06, relaxed": -0.5}, "of_which_the_images'_correction_in_r²SCAN_eV": 0.16}, {"charge": "0", "searched_without": "any start from the hydroxyl beside trapped electrons, which with one electron may be a form too, and the lowest", "starting_structures": "2, of which 1 trapped their charge elsewhere in the film and 1 gave electrons to the conduction band", "no_form": "r²SCAN found none here, and the hybrids weren't tried."}, {"charge": "−1", "searched_as": "H⁻ on metal", "starting_structures": "45, of which 8 went to another place or bonding and 5 gave electrons to the conduction band", "hydrogen_is": "H on metal", "hydrogen": [{"nearest_O_Å": 2.401, "its_metals": "Ga at 1.53 Å (3 O)", "Bader_charge_e": -0.33}], "from_the_chosen_site_Å": 3.09, "film's_change": {"furthest_move": "Ga by 1.68 Å", "move_over_0.5_Å": "1 Ga, 1 In, 1 Zn and 1 O", "bonds_broken": "1 In–O, 1 Ga–O and 1 Zn–O", "bonds_made": "1 Zn–O"}, "atoms_within_3.5_Å_xyz": "H 0.00 0.00 0.00; Ga 1.33 -0.72 0.26; O -1.72 1.46 -0.81; O -1.35 -1.88 1.27; O 2.75 0.46 -0.10; O 1.94 -1.92 -1.01; O 1.49 -1.62 1.92; In -2.18 -1.94 -0.71; O -1.54 -1.09 -2.42; Ga -0.55 2.92 -1.11; O 1.12 2.98 -0.32; O -2.46 0.98 2.14; Ga -2.69 -0.80 1.96; Ga 0.01 -2.68 2.24", "H's_wavenumbers_cm⁻¹": [2031, 669, 542], "highest_filled_Kohn–Sham_level_with_over_8%_on_H,_where_near_or_over_the_valence_edge_eV": {"r²SCAN": -1.31, "HSE06": -2.29, "DD-PBE0": -3.8, "HISS": -3.14, "HSE06, relaxed": -2.33}, "formation_energy_eV": {"r²SCAN": 1.22, "HSE06": 1.03, "DD-PBE0": 0.43, "HISS": 0.66, "HSE06, relaxed": 0.98}, "of_which_the_images'_correction_in_r²SCAN_eV": 0.14, "to_add_for_a_free_energy_eV": {"for its H, against 0.05 bar of H₂": {"100 °C": 0.31}}}, {"charge": "−1", "searched_as": "a hydroxyl beside two trapped electrons", "starting_structures": "97, of which 6 trapped their charge elsewhere in the film, 12 went to another place or bonding and 37 gave electrons to the conduction band", "hydrogen_is": "a hydroxyl", "hydrogen": [{"nearest_O_Å": 1.0, "next_O_Å": 1.69, "between_those_O_Å": 2.66, "nearest_O's_metals": "Ga at 1.93 Å (4 O), In at 2.13 Å (5 O)", "Bader_charge_e": 0.62}], "trapped_electrons": {"of_the_highest_filled_level": "Zn with 2 O has 21% (and gains 0.49 e), In with 3 O has 21% (and gains 0.70 e)", "closest_of_those_metals": "Zn–In at 2.51 Å, against 3.40 in the perfect film"}, "from_the_chosen_site_Å": 2.51, "film's_change": {"furthest_move": "In by 1.53 Å", "move_over_0.5_Å": "1 In, 2 Zn and 3 O", "bonds_broken": "3 In–O and 3 Zn–O", "bonds_made": "1 Zn–O"}, "atoms_within_3.5_Å_xyz": "H 0.00 0.00 0.00; O 0.61 0.22 0.76; O -1.27 0.05 -1.12; Ga 1.60 1.76 0.15; O 0.59 -2.13 -1.13; In -0.71 1.35 2.00; O 1.54 1.40 -1.65; Zn -1.45 -1.81 -1.35; In -0.06 0.54 -2.80; In 0.31 -2.91 0.70; Zn -2.87 1.00 -0.57; O -1.29 -2.15 1.82; O 0.53 2.90 1.13; O -2.69 0.97 1.42", "H's_wavenumbers_cm⁻¹": [3051, 1160, 976], "trapped_electrons'_Kohn–Sham_level_eV": {"r²SCAN": -0.65, "HSE06": -1.28, "DD-PBE0": -2.58, "HISS": -1.77, "HSE06, relaxed": -1.36}, "formation_energy_eV": {"r²SCAN": 0.54, "HSE06": 0.19, "DD-PBE0": -0.3, "HISS": 0.05, "HSE06, relaxed": 0.13}, "of_which_the_images'_correction_in_r²SCAN_eV": 0.1, "relaxed_at_+1,_in_r²SCAN_at_the_lower_cutoff": {"over_the_form_given_at_+1_eV": 1.5, "film's_furthest_atom_from_its_first_place_Å": 1.92}}], "level_(+1/−1)_from_the_conduction_edge_eV": {"r²SCAN": 0.61, "HSE06": 0.36, "DD-PBE0": -0.18, "HISS": 0.18, "HSE06, relaxed": 0.32}, "that_level_with_each_form_at_−1_eV": {"searched as H⁻ on metal": {"r²SCAN": 0.95, "HSE06": 0.79, "DD-PBE0": 0.19, "HISS": 0.49, "HSE06, relaxed": 0.74}, "searched as a hydroxyl beside two trapped electrons": {"r²SCAN": 0.61, "HSE06": 0.36, "DD-PBE0": -0.18, "HISS": 0.18, "HSE06, relaxed": 0.32}}, "stable_charge_at_the_conduction_edge,_before_any_hop": {"r²SCAN": "+1", "HSE06": "+1", "DD-PBE0": "−1", "HISS": "+1", "HSE06, relaxed": "+1"}, "those_methods_agree_on_it": false, "notes": ["At charge +1, the film doesn't go back once the defect is undone, but in r²SCAN stays 0.58 eV over where it began.", "In the second form at −1, a start whose charge was trapped further off, and so doesn't count as this defect's, lay 0.3 eV lower in the search."], "note_on_the_runs": "A run of rough relaxations has up to four, with the time of all and the steps of the longest.", "run_times": ["rough r²SCAN relaxations of a search, in our DFT code, 33 runs (168 to 169 atoms): 45 to 572 s each on 8 vCPUs (AMD EPYC).", "relaxations with a learned potential, and not DFT, 2 runs (169 atoms): 5 to 6 s each on one shared H100.", "r²SCAN relaxation and single point, in our DFT code, 5 runs (168 to 169 atoms): 234 to 325 s each on 8 vCPUs (AMD EPYC).", "single points in HSE06, DD-PBE0, HISS, with the search for lower states, in our DFT code, 3 runs (168 to 169 atoms): 49 to 55 s each on one H200.", "HSE06 relaxation and single point, in our DFT code, 3 runs (168 to 169 atoms): 24 to 31 s each on one H200.", "r²SCAN force constants by finite differences, in our DFT code, 3 runs (169 atoms): 253 to 723 s each on 8 vCPUs (AMD EPYC, Intel Xeon).", "the molecule H₂ in each method, in our DFT code (2 atoms): 55 s on one H200.", "rough r²SCAN relaxations of a search, in our DFT code, 27 runs (168 to 169 atoms): 188 to 4,545 s each on 4 vCPUs (AMD EPYC, Intel Xeon).", "single points in HSE06, DD-PBE0, HISS, with the search for lower states, in our DFT code (169 atoms): 47 s on one H100.", "HSE06 relaxation and single point, in our DFT code (169 atoms): 28 s on one H100.", "single points in r²SCAN, HSE06, DD-PBE0, HISS, with the search for lower states, in our DFT code (168 atoms): 198 s on one H200.", "single points in HSE06, with the search for lower states, in our DFT code (168 atoms): 40 s on one H200."]}